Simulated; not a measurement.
{"formula": "HgIn2TeS3", "space_group": "P1", "property": "electric field gradients and quadrupole couplings", "method": {"name": "r²SCAN+rVV10", "program": "dft", "known_error": "These runs use's own PAW data, which differ from the ground state's."}, "notes": ["The gradients are for atoms at rest. Vzz is the tensor's principal value of largest size. A coupling is the size of eQVzz/h, for the isotope's tabulated quadrupole moment Q (Stone, IAEA, INDC(NDS)-0833, 2021). A site's number counts its element's sites in the structure's order.", "Spin–orbit coupling is left out, which can move the gradients at and beside Hg, In and Te. In our tests it moved some heavy elements' by next to nothing, and Bi's in Bi₂Se₃ by over half.", "We haven't compared a gradient at Hg with measurement, so the known error doesn't cover it.", "The remaining notes are on the crystal's structure and ground state.", "Without spin–orbit coupling, a narrow gap in r²SCAN+rVV10 of a compound of Sb, Te, Hg or Tl can be too wide as well as too narrow."], "caution": "Some of these results are doubtful; see the notes after them.", "values": {"sites": {"Hg": {"Vzz_1e21_V_per_m2": -9.44, "asymmetry": 0.22, "Vzz_axis": "at 41° to its shortest bond (to S)", "isotope": "201Hg", "quadrupole_coupling_size_MHz": 88.3, "highest_NQR_line_MHz": 44.5}, "In1": {"Vzz_1e21_V_per_m2": 2.72, "asymmetry": 0.8, "isotope": "115In", "quadrupole_coupling_size_MHz": 50.8, "highest_NQR_line_MHz": 8.01}, "In2": {"Vzz_1e21_V_per_m2": 2.72, "asymmetry": 0.51, "isotope": "115In", "quadrupole_coupling_size_MHz": 50.7, "highest_NQR_line_MHz": 8.27}, "Te": {"Vzz_1e21_V_per_m2": -15.0, "asymmetry": 0.3}, "S1": {"Vzz_1e21_V_per_m2": -8.28, "asymmetry": 0.18, "isotope": "33S", "quadrupole_coupling_size_MHz": 13.9, "highest_NQR_line_MHz": 6.99}, "S2": {"Vzz_1e21_V_per_m2": -8.19, "asymmetry": 0.38, "isotope": "33S", "quadrupole_coupling_size_MHz": 13.7, "highest_NQR_line_MHz": 7.03}, "S3": {"Vzz_1e21_V_per_m2": -8.63, "asymmetry": 0.37, "isotope": "33S", "quadrupole_coupling_size_MHz": 14.5, "highest_NQR_line_MHz": 7.4}}}, "structure": {"cell": {"a": 5.813, "b": 5.887, "c": 6.91, "alpha": 112.84, "beta": 112.84, "gamma": 91.95}, "sites": [["Hg", "1a", 0, 0, 0], ["In", "1a", 0.4971, 0.4918, 0.996], ["In", "1a", 0.754, 0.2675, 0.5102], ["Te", "1a", 0.3538, 0.8519, 0.3048], ["S", "1a", 0.1239, 0.1266, 0.7328], ["S", "1a", 0.6029, 0.6217, 0.7345], ["S", "1a", 0.8724, 0.3886, 0.2506]], "relaxed_in": "r²SCAN+rVV10", "starting_structure": "a calculated one from the Open Quantum Materials Database"}, "ground_state": {"method": "r²SCAN+rVV10", "program": "dft", "energy_above_hull_meV_per_atom": 67, "magnetic_order": "none"}, "notes_on_the_results": {"notes": ["Where the asymmetry is near 1, Vzz's sign and axis say little."]}, "run_times": {"this_property": ["r²SCAN+rVV10 single point with electric field gradients (7 atoms, 240 k-points): 52 s on 4 vCPUs (Intel Xeon)."]}}